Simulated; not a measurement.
{"formula": "HfTaTe4", "space_group": "C2/m", "property": "optical response and colour of a metal", "method": {"name": "r²SCAN+rVV10", "program": "dft", "known_error": "In our tests on 21 metals, its reflectance near 633 nm missed the measured one by 4 percentage points in the median, but by 19 to 28 in copper, TiN and AuAl₂, and in an earlier test by 38 in VN."}, "notes": ["The spectrum is that of independent particles, without local fields or spin–orbit coupling. The free electrons' damping isn't calculated, but taken as 0.1 eV. The transitions between bands are smeared by 0.1 eV, and their lifetimes, which would smooth peaks and dips, are left out.", "A reflectance is a flat surface's at normal incidence, and the colour is that of its mirror reflection in daylight. They and ε are means over polarisations. The film is free-standing and has that mean ε, and the sunlight is AM1.5G. The sphere is far smaller than the wavelength, and a value for a range is a mean over photon energy. The dip is the lowest clear local minimum from 390 to 750 nm, and its place is only rough.", "Local fields would change ε most for light polarised perpendicular to its layers.", "The lowest plasmon is taken as the first energy at which ε₁ rises through zero with an ε₂ under 2, or under 5 if that zero is sharp. The strongest peak of energy loss can lie far higher. Over 8 eV ε₁ often grazes zero, so the plasmon can be many eV wide, and another zero could have counted. Its energy hasn't been tested against measurement."], "values": {"unscreened_plasma_energy_of_free_electrons_eV": 3.59, "least_unscreened_plasma_energy_over_polarisations_eV": 1.36, "polarisation_of_plasmon_and_onset": "in the direction in which the crystal conducts best", "lowest_plasmon_eV": 18.01, "interband_onset_eV": null, "reflectance_percent": {"450 nm": 29, "550 nm": 30, "633 nm": 37, "650 nm": 38}, "permittivity_at_633_nm": {"ε1": 2.9, "ε2": 6.3}, "dip_in_reflectance": {"wavelength_nm": 390, "reflectance_percent": 27}, "interband_ε2": {"0.5 eV": 16, "0.75 eV": 18, "1 eV": 16, "1.25 eV": 14, "1.5 eV": 8.6, "2 eV": 6.1, "3 eV": 5.9, "5 eV": 10}, "colour_CIELAB": {"L*": 63, "a*": 6, "b*": 4, "C*": 7}, "sunlight_absorbed_by_an_opaque_piece_percent": 57, "daylight_through_a_10_nm_film_percent": 55, "width_of_hyperbolic_range_eV": 0.29, "absorption_of_a_small_sphere_in_water_um2_per_um3": {"400 to 700 nm": 18, "700 to 1350 nm": 8.3}, "mean_interband_ε2_from_800_to_2500_nm": 15}, "structure": {"cell": {"a": 15.178, "b": 3.828, "c": 6.634, "beta": 116.15}, "sites": [["Hf", "2a", 0, 0, 0], ["Ta", "2d", 0, 0.5, 0.5], ["Te", "4i", 0.1294, 0, 0.469], ["Te", "4i", 0.369, 0, 0.0406]], "relaxed_in": "r²SCAN+rVV10", "starting_structure": "a calculated one from the Alexandria database"}, "ground_state": {"method": "r²SCAN+rVV10", "program": "dft", "energy_above_hull_meV_per_atom": 45, "magnetic_order": "none"}, "notes_on_the_results": {"notes": ["The free electrons' plasma energy is 3.59 eV (4.3 along c, 4.3 along b and 1.4 perpendicular to the bc plane). The plasmon is given for light polarised in the direction in which the crystal conducts best. That polarisation's ε₁ first rises through zero at 2.07 eV, but with an ε₂ of 5.4 that is too damped to count as a plasmon. The lowest zero that is sharp, or has little loss, is the plasmon at 18.01 eV.", "Up to 8 eV, the mean ε₂ of the transitions between bands has a local peak of 11 at 5.5 eV. For light polarised in the direction in which the crystal conducts best, the ε₂ of the transitions between bands is already over 1 at 0.3 eV, the lowest energy that is looked at, so no onset is given. A clear window, in which it stays under 1 just above the plasmon, is looked for only where the plasmon lies under 5 eV.", "At 633 nm, by axis, ε is −1.2 + 5.6i along c, −0.83 + 8.3i along b and 11 + 5.1i perpendicular to the bc plane. Depending on the polarisation, the reflectance runs from 31 to 41%, a contrast of 10 points.", "Between 0.5 and 5 eV, a small sphere of it in water absorbs with its most prominent peak at 2.04 eV, where its cross-section for each volume is 20 μm² per μm³ and ε is −0.31 + 5.4i for the polarisation that absorbs most. By 5 eV that cross-section has risen further, to 36. The sphere's plasmon needs ε₁ near −3.5 and a small ε₂.", "From 0.38 eV to 0.67 eV the crystal is hyperbolic: ε₁ is negative for one polarisation and positive for another, and in both larger in size than ε₂. The loss matters least at 0.43 eV, where ε is −76 + 41i along c and 9.5 + 4.9i perpendicular to the bc plane. Its lower end is set by the positive ε₁, and just beyond it ε is 5.0 + 5.8i perpendicular to the bc plane. Its upper end is set by the positive ε₁, and just beyond it ε is 13 + 13i perpendicular to the bc plane."]}, "run_times": {"this_property": ["r²SCAN+rVV10 single point with independent-particle optics (6 atoms, 384 k-points, 111 bands, k·p interpolation between the k-points): 2.0 min on 4 vCPUs (AMD EPYC)."]}}